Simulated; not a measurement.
{"formula": "MgPd15In4", "space_group": "P4/mmm", "property": "plasma frequency and Fermi velocity", "method": {"name": "r²SCAN", "program": "The DFT code and BoltzTraP2 26.3.1", "known_error": "In our tests on 28 metals, its plasma frequencies missed the measured ones by 13% in the median and were mostly too high, most of all in the magnets Fe and FeSn, at 1.7 and 2.6 times the measured."}, "notes": ["BoltzTraP2 interpolated the bands from 7854 irreducible k-points. The sums over the Fermi surface are at 300 K, without spin–orbit coupling. The plasma frequency is Drude's, unscreened. All electrons are taken to have one mean free path λ, which isn't calculated. Correlations that make electrons heavier are left out."], "values": {"plasma_frequency_eV": 4.5, "rms_fermi_velocity_1e5_m_per_s": 4.06, "resistivity_times_mean_free_path_1e-16_ohm_m2": 11.8, "lowest_plasma_frequency_eV": 3.81, "highest_plasma_frequency_eV": 4.81, "resistivity_times_mean_free_path_along_best_axis_1e-16_ohm_m2": 10.2, "resistivity_times_mean_free_path_along_worst_axis_1e-16_ohm_m2": 17.0}, "structure": {"cell": {"a": 3.982, "c": 19.968}, "sites": [["Mg", "1a", 0, 0, 0], ["Pd", "1c", 0.5, 0.5, 0], ["Pd", "2e", 0, 0.5, 0.5], ["Pd", "2h", 0.5, 0.5, 0.1973], ["Pd", "2h", 0.5, 0.5, 0.399], ["Pd", "4i", 0, 0.5, 0.0971], ["Pd", "4i", 0, 0.5, 0.2981], ["In", "2g", 0, 0, 0.1974], ["In", "2g", 0, 0, 0.3991]], "relaxed_in": "r²SCAN", "starting_structure": "a calculated one from the Alexandria database"}, "ground_state": {"method": "r²SCAN", "program": "dft", "energy_above_hull_meV_per_atom": 28, "magnetic_order": "none"}, "notes_on_the_results": {"notes": ["The plasma frequency is 4.81 eV in the ab plane and 3.81 along c, with a root mean square of 4.50. On their own k-mesh, these sums have 0.74 states per eV and atom at the Fermi level.", "The resistivity times λ is 10.2 × 10⁻¹⁶ Ω m² in the ab plane and 17.0 along c, with a harmonic mean of 11.8."]}, "run_times": {"this_property": ["r²SCAN single point with band energies, 35 runs (20 atoms, 144 k-points): from 14 s (bands at 40 k-points) to 2.0 min (bands at 480 k-points) on 16 vCPUs, summing to 32 min.", "BoltzTraP2, band interpolation and Boltzmann transport, 6 runs (20 atoms, 15 bands): from 3 s (40 irreducible k-points) to 61 s (2,880 irreducible k-points) on 4 vCPUs (AMD EPYC), summing to 90 s.", "BoltzTraP2, band interpolation and Boltzmann transport (20 atoms, 15 bands, 7,854 irreducible k-points): 5.2 min on 32 vCPUs (Intel Xeon).", "Together these used 11 vCPU-hours."]}}